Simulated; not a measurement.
{"material": "Fd-3m YPt₂(110) on P-3m1 Sb₂Te(0001)", "family": "joints between two conductors", "design": {"substrate": "Sb2Te", "film": "YPt2", "fit": 1}, "method": "One abrupt interface between two stoichiometric slabs in vacuum, at 0 K, with the film strained to the substrate. Indices are on the axes of each space group's standard setting. Each crystal was relaxed beforehand in r²SCAN+rVV10 in VASP. The learned potential PET-MAD ranked its faces and endings, and with D3 chose the arrangement, and but for magnetic metals and some other magnets set the film's thinning and inner displacements and each slab's far face, which DFT holds as they are. r²SCAN+rVV10 in our DFT code (PAW, 480 eV, dipole correction) relaxed up to 6 Å on each side of the interface, and the same atoms of each slab alone, for up to three pairs of endings. The values are those of the pair with the highest work of separation less the cost of its two cuts, which is the potential's less what the bare slabs gain in DFT.", "check_against_measurements": {"summary": "The works were compared with published values for 30 pairs. The 6 pairs of solid elements, whose values rest on estimated surface energies, were 0.27 J/m² off (root mean square), but the 24 of a metal on a carbide, nitride or boride, mostly measured as liquid drops and then raised by 28% (the median by which the solid metals' calculated surface energies exceed their liquids' measured surface tensions), were 1.3 J/m² too high on average, and their differences hardly beat predicting none (1.15 against 1.26 J/m²). The work functions of 41 faces, nearly all of elements, were 0.31 eV off, and 0.11 eV too low on average. Works between other compounds, and the distance, are unchecked. About a fifth of the library was added after this comparison: most of its magnets, ordered alloys and semimetals, every crystal of over 24 atoms, and those with Pr, Nd or a noble gas.", "properties": {"work of separation": {"bar": "missed, with an error in a change of 1.18 J/m², against a bar of 0.45 and 1.44 for predicting no change", "least_change_taken_as_resolved": "1.45 J/m²"}, "contact potential": {"bar": "missed, with an error in a change of 0.41 eV, against a bar of 0.30 and 0.82 for predicting no change", "least_change_taken_as_resolved": "0.45 eV"}}}, "warnings": ["Nothing tests how far the two crystals would react in time, or whether this interface could be grown. Other faces, endings or oxygen contents can give very different values."], "caution": "Some of these results are doubtful; see the notes after them.", "substrate": {"formula": "Sb2Te", "space_group": "P-3m1", "lattice_lengths_A": [4.316, 4.316, 17.768], "face": "(0001)", "cells_in_the_ending": 1, "outer_planes_before_relaxing": "Sb, Sb at 1.5 Å", "on_the_relaxed_bare_face": "each element's outermost atom lies at a depth of 0.0 Å for Sb and 7.9 Å for Te", "bare_work_function_eV": 4.33}, "film": {"formula": "YPt2", "space_group": "Fd-3m", "lattice_lengths_A": [7.633, 7.633, 7.633], "face": "(110)", "cells_in_the_ending": 1, "outer_planes_before_relaxing": "Pt₂, Y₂Pt₂ at 1.3 Å, Pt₂ at 2.7 Å", "on_the_relaxed_bare_face": "each element's outermost atom lies at a depth of 0.0 Å for Pt and 1.1 Å for Y", "note": "The lattice lengths are the unstrained crystal's, and the bare levels the strained film's.", "bare_work_function_eV": 4.49}, "fit": "4 cells of YPt₂(110) on 10 of Sb₂Te(0001), with [001] along [1-100], in 161.3 Å² and 210 atoms; the film is strained by −0.1% and −2.1% in the plane and +1.2% along its normal", "values": {"work_of_separation_J_per_m2": 1.71, "shortest_distance_across_A": 2.58, "contact_potential_eV": 0.16}, "standard_errors": {"contact_potential_eV": 0.13}, "definitions": {"work_of_separation_J_per_m2": "The energy to part the interface into two relaxed slabs, with the film still strained.", "shortest_distance_across_A": "The shortest distance between an atom of the substrate and one of the film.", "contact_potential_eV": "The film's work function less the substrate's, on the bare faces that join.", "standard_errors": "Rough allowances for tied endings, a field in a slab, charge in r²SCAN's bands or a semimetal's gap on the k-mesh. They aren't statistical, and leave out the method's own error."}, "search": ["the learned potential PET-MAD, with D3's dispersion, relaxed 64 placings of 6 pairs of endings, and has a work of separation of 1.93 J/m² for this one", "Sb₂Te ends, before relaxing and in one cell of its face, in Sb, Sb at 1.5 Å", "YPt₂ ends, before relaxing and in one cell of its face, in Pt₂, Y₂Pt₂ at 1.3 Å, Pt₂ at 2.7 Å"], "other_endings": ["in the same DFT with YPt₂ ending in Pt, Y₂Pt₂ at 1.3 Å, Pt₂ at 2.7 Å (the cut goes through a plane of Pt₂, and leaves it partly filled, with Pt), which ranks 0.28 J/m² behind: contact potential −0.22 eV and work of separation 1.36 J/m², with a bare work function of 4.11 eV for YPt₂ and Pt–Sb nearest across (its joined cell's furthest atom, of Sb, moved 0.63 Å)", "in the same DFT with Sb₂Te ending in Te, Sb at 1.7 Å, which ranks 0.30 J/m² behind: contact potential +0.10 eV and work of separation 1.42 J/m², with a bare work function of 4.39 eV for Sb₂Te and Pt–Te nearest across (its joined cell's furthest atom, of Sb, moved 0.90 Å)"], "bonding": "shortest distance across 2.58 Å (Pt–Sb, the film's atom first); contacts within 1.17 times their covalent radii and 0.7 Å of both atoms' shortest: Pt–Sb 17.4 per nm² at 2.58–3.05 Å, Y–Sb 6.2 per nm² at 3.22–3.56 Å", "structure": {"cell_A": [[0.0, 7.475, 0.0], [-21.579, 0.0, 0.0], [0.0, 0.0, 43.2]], "symbols": "Te Sb Te Sb Te Sb Sb Sb Sb Te Sb Te Sb Te Sb Sb Sb Sb Te Sb Te Sb Te Sb Sb Sb Sb Te Sb Te Sb Te Sb Sb Sb Sb Te Sb Te Sb Te Sb Sb Sb Sb Te Sb Te Sb Te Sb Sb Sb Sb Te Sb Te Sb Te Sb Sb Sb Sb Te Sb Te Sb Te Sb Sb Sb Sb Te Sb Te Sb Te Sb Sb Sb Sb Te Sb Te Sb Te Sb Sb Sb Sb Y Y Pt Pt Pt Pt Y Y Pt Pt Pt Pt Y Y Pt Pt Pt Pt Y Y Pt Pt Pt Pt Y Y Pt Pt Pt Pt Y Y Pt Pt Pt Pt Y Y Pt Pt Pt Pt Y Y Pt Pt Pt Pt Y Y Pt Pt Pt Pt Y Y Pt Pt Pt Pt Y Y Pt Pt Pt Pt Y Y Pt Pt Pt Pt Y Y Pt Pt Pt Pt Y Y Pt Pt Pt Pt Y Y Pt Pt Pt Pt Y Y Pt Pt Pt Pt Y Y Pt Pt Pt Pt Y Y Pt Pt Pt Pt Y Y Pt Pt Pt Pt Y Y Pt Pt Pt Pt", "substrate_atoms": 90, "positions_from_the_learned_potential_A": [[-17.26, 2.49, 7.22], [-15.1, 1.25, 8.9], [-17.26, 0.0, 10.86], [-17.26, 2.49, 12.78], [-15.11, 1.25, 14.47], [-17.26, -0.0, 17.02], [-17.26, 2.56, 18.56], [-15.13, 1.11, 20.63], [-17.26, 0.01, 22.41], [-19.42, 6.23, 7.22], [-17.26, 4.99, 8.9], [-19.42, 3.74, 10.86], [-19.42, 6.23, 12.78], [-17.26, 4.98, 14.47], [-19.42, 3.74, 17.02], [-19.42, 6.27, 18.54], [-17.27, 5.01, 20.56], [-19.06, 3.57, 22.27], [-12.95, 2.49, 7.22], [-10.78, 1.25, 8.9], [-12.95, 0.0, 10.86], [-12.95, 2.49, 12.78], [-10.79, 1.25, 14.47], [-12.95, 7.48, 17.02], [-12.96, 2.49, 18.56], [-10.76, 1.29, 20.65], [-12.99, 0.34, 22.44], [-15.1, 6.23, 7.22], [-12.94, 4.99, 8.9], [-15.1, 3.74, 10.86], [-15.11, 6.23, 12.78], [-12.95, 4.98, 14.47], [-15.11, 3.74, 17.02], [-15.1, 6.26, 18.54], [-13.11, 5.19, 21.22], [-15.5, 3.57, 22.28], [-8.63, 2.49, 7.22], [-6.47, 1.25, 8.9], [-8.63, 0.0, 10.86], [-8.63, 2.49, 12.78], [-6.47, 1.25, 14.47], [-8.63, -0.0, 17.02], [-8.65, 2.48, 18.56], [-6.47, 0.96, 20.6], [-8.62, 0.61, 22.62], [-10.79, 6.23, 7.22], [-8.63, 4.99, 8.9], [-10.79, 3.74, 10.86], [-10.79, 6.23, 12.78], [-8.63, 4.98, 14.47], [-10.79, 3.74, 17.02], [-10.82, 6.27, 18.59], [-8.6, 5.31, 21.03], [-10.8, 3.83, 22.25], [-4.32, 2.49, 7.22], [-2.15, 1.25, 8.9], [-4.32, 0.0, 10.86], [-4.32, 2.49, 12.78], [-2.16, 1.25, 14.47], [-4.32, -0.0, 17.02], [-4.3, 2.48, 18.56], [-2.19, 1.29, 20.65], [-4.32, 0.61, 22.63], [-6.47, 6.23, 7.22], [-4.31, 4.99, 8.9], [-6.47, 3.74, 10.86], [-6.47, 6.23, 12.78], [-4.32, 4.98, 14.47], [-6.47, 3.74, 17.02], [-6.48, 6.2, 18.49], [-4.35, 5.32, 21.01], [-6.47, 3.58, 21.74], [-21.58, 2.49, 7.22], [-19.42, 1.25, 8.9], [-21.58, 0.0, 10.86], [0.0, 2.49, 12.78], [-19.42, 1.25, 14.47], [0.0, 0.0, 17.02], [-21.57, 2.49, 18.57], [-19.39, 1.12, 20.64], [-21.53, 0.36, 22.45], [-2.16, 6.23, 7.22], [-21.57, 4.99, 8.9], [-2.16, 3.74, 10.86], [-2.16, 6.23, 12.78], [0.0, 4.98, 14.47], [-2.16, 3.74, 17.02], [-2.14, 6.27, 18.58], [-21.43, 5.2, 21.21], [-2.16, 3.84, 22.25], [-17.27, 4.93, 35.98], [-19.97, 2.75, 35.98], [-21.32, 0.11, 35.62], [-18.62, 0.1, 35.62], [-19.98, 5.42, 35.0], [-17.28, 2.27, 35.01], [-19.97, 1.04, 33.21], [-17.27, 6.63, 33.21], [-18.61, 3.85, 33.3], [-21.31, 3.83, 33.29], [-17.28, 1.96, 31.99], [-19.97, 5.72, 31.99], [-17.28, 4.78, 30.61], [-19.98, 2.9, 30.61], [-21.32, 0.1, 30.62], [-18.63, 0.1, 30.61], [-19.98, 5.71, 29.25], [-17.28, 1.97, 29.25], [-19.94, 1.01, 27.9], [-17.27, 6.57, 27.81], [-18.59, 3.85, 27.9], [-21.29, 3.84, 27.89], [-17.27, 1.94, 26.59], [-19.93, 5.69, 26.48], [-17.28, 5.08, 24.79], [-20.0, 2.86, 25.19], [-21.33, 0.12, 25.19], [-18.64, 0.16, 25.15], [-20.15, 5.52, 23.73], [-17.28, 2.33, 23.93], [-1.09, 4.93, 35.98], [-3.79, 2.75, 35.98], [-5.14, 0.11, 35.62], [-2.44, 0.1, 35.62], [-3.79, 5.42, 35.0], [-1.1, 2.27, 35.01], [-3.78, 1.04, 33.21], [-1.08, 6.63, 33.21], [-2.43, 3.85, 33.3], [-5.12, 3.83, 33.29], [-1.1, 1.96, 31.99], [-3.79, 5.72, 31.99], [-1.09, 4.78, 30.61], [-3.79, 2.9, 30.61], [-5.14, 0.1, 30.62], [-2.44, 0.1, 30.61], [-3.79, 5.71, 29.25], [-1.09, 1.97, 29.25], [-3.8, 1.01, 27.92], [-1.08, 6.62, 27.91], [-2.4, 3.87, 27.88], [-5.1, 3.77, 27.94], [-1.06, 1.94, 26.64], [-3.89, 5.59, 26.44], [-1.09, 4.94, 25.07], [-3.86, 2.91, 25.12], [-5.12, 0.15, 25.2], [-2.45, 0.09, 25.38], [-3.69, 5.65, 23.66], [-1.16, 2.24, 24.03], [-6.48, 4.93, 35.98], [-9.18, 2.75, 35.98], [-10.53, 0.11, 35.62], [-7.83, 0.1, 35.62], [-9.19, 5.42, 35.0], [-6.49, 2.27, 35.01], [-9.18, 1.04, 33.21], [-6.48, 6.63, 33.21], [-7.82, 3.85, 33.3], [-10.52, 3.83, 33.29], [-6.49, 1.96, 31.99], [-9.19, 5.72, 31.99], [-6.49, 4.78, 30.61], [-9.19, 2.9, 30.61], [-10.53, 0.1, 30.62], [-7.84, 0.1, 30.61], [-9.19, 5.71, 29.25], [-6.49, 1.97, 29.25], [-9.15, 1.02, 27.92], [-6.48, 6.51, 27.76], [-7.81, 3.82, 27.94], [-10.5, 3.82, 27.87], [-6.48, 1.93, 26.64], [-9.1, 5.59, 26.44], [-6.49, 5.14, 24.58], [-9.12, 2.91, 25.12], [-10.53, 0.09, 25.39], [-7.86, 0.15, 25.22], [-9.28, 5.66, 23.67], [-6.49, 2.34, 23.99], [-11.88, 4.93, 35.98], [-14.58, 2.75, 35.98], [-15.93, 0.11, 35.62], [-13.23, 0.1, 35.62], [-14.58, 5.42, 35.0], [-11.89, 2.27, 35.01], [-14.57, 1.04, 33.21], [-11.87, 6.63, 33.21], [-13.22, 3.85, 33.3], [-15.91, 3.83, 33.29], [-11.89, 1.96, 31.99], [-14.58, 5.72, 31.99], [-11.88, 4.78, 30.61], [-14.58, 2.9, 30.61], [-15.93, 0.1, 30.62], [-13.23, 0.1, 30.61], [-14.58, 5.71, 29.25], [-11.88, 1.97, 29.25], [-14.59, 1.01, 27.9], [-11.87, 6.62, 27.91], [-13.19, 3.9, 27.9], [-15.89, 3.8, 27.9], [-11.95, 1.94, 26.64], [-14.63, 5.69, 26.48], [-11.89, 4.94, 25.08], [-14.56, 2.86, 25.2], [-15.92, 0.15, 25.13], [-13.23, 0.12, 25.18], [-14.41, 5.51, 23.73], [-11.8, 2.24, 24.03]], "relaxed_positions_A": [[-17.26, 2.49, 7.22], [-15.1, 1.25, 8.9], [-17.26, 0.0, 10.86], [-17.26, 2.49, 12.78], [-15.11, 1.25, 14.47], [-17.26, 0.0, 17.02], [-17.26, 2.54, 18.57], [-15.16, 1.1, 20.77], [-17.26, -0.11, 22.56], [-19.42, 6.23, 7.22], [-17.26, 4.99, 8.9], [-19.42, 3.74, 10.86], [-19.42, 6.23, 12.78], [-17.26, 4.98, 14.47], [-19.42, 3.74, 17.02], [-19.43, 6.26, 18.56], [-17.26, 5.04, 20.58], [-18.96, 3.57, 22.36], [-12.95, 2.49, 7.22], [-10.78, 1.25, 8.9], [-12.95, 0.0, 10.86], [-12.95, 2.49, 12.78], [-10.79, 1.25, 14.47], [-12.95, 7.48, 17.02], [-12.96, 2.5, 18.56], [-10.69, 1.29, 20.66], [-12.92, 0.44, 22.47], [-15.1, 6.23, 7.22], [-12.94, 4.99, 8.9], [-15.1, 3.74, 10.86], [-15.11, 6.23, 12.78], [-12.95, 4.98, 14.47], [-15.11, 3.74, 17.02], [-15.1, 6.26, 18.56], [-13.16, 5.26, 21.38], [-15.57, 3.57, 22.37], [-8.63, 2.49, 7.22], [-6.47, 1.25, 8.9], [-8.63, 0.0, 10.86], [-8.63, 2.49, 12.78], [-6.47, 1.25, 14.47], [-8.63, 0.0, 17.02], [-8.65, 2.49, 18.54], [-6.48, 0.17, 21.19], [-8.89, 0.76, 22.97], [-10.79, 6.23, 7.22], [-8.63, 4.99, 8.9], [-10.79, 3.74, 10.86], [-10.79, 6.23, 12.78], [-8.63, 4.98, 14.47], [-10.79, 3.74, 17.02], [-10.79, 6.29, 18.62], [-8.46, 5.28, 21.26], [-10.85, 3.85, 22.32], [-4.32, 2.49, 7.22], [-2.15, 1.25, 8.9], [-4.32, 0.0, 10.86], [-4.32, 2.49, 12.78], [-2.16, 1.25, 14.47], [-4.32, 0.0, 17.02], [-4.29, 2.49, 18.54], [-2.27, 1.29, 20.66], [-4.06, 0.76, 22.97], [-6.47, 6.23, 7.22], [-4.31, 4.99, 8.9], [-6.47, 3.74, 10.86], [-6.47, 6.23, 12.78], [-4.32, 4.98, 14.47], [-6.47, 3.74, 17.02], [-6.47, 6.23, 18.46], [-4.49, 5.28, 21.26], [-6.48, 3.23, 21.51], [-21.58, 2.49, 7.22], [-19.42, 1.25, 8.9], [-21.58, 0.0, 10.86], [0.0, 2.49, 12.78], [-19.42, 1.25, 14.47], [0.0, 0.0, 17.02], [-21.57, 2.5, 18.56], [-19.36, 1.1, 20.77], [-21.61, 0.44, 22.47], [-2.16, 6.23, 7.22], [-21.57, 4.99, 8.9], [-2.16, 3.74, 10.86], [-2.16, 6.23, 12.78], [0.0, 4.98, 14.47], [-2.16, 3.74, 17.02], [-2.16, 6.29, 18.62], [-21.37, 5.26, 21.38], [-2.1, 3.85, 22.32], [-17.27, 4.9, 36.11], [-19.97, 2.72, 36.11], [-21.31, 0.08, 35.74], [-18.61, 0.07, 35.74], [-19.97, 5.39, 35.13], [-17.27, 2.24, 35.13], [-19.96, 1.01, 33.33], [-17.26, 6.61, 33.33], [-18.6, 3.83, 33.42], [-21.3, 3.8, 33.42], [-17.27, 1.94, 32.11], [-19.97, 5.69, 32.11], [-17.27, 4.75, 30.74], [-19.97, 2.87, 30.74], [-21.32, 0.07, 30.74], [-18.62, 0.07, 30.74], [-19.97, 5.68, 29.37], [-17.27, 1.94, 29.37], [-19.95, 0.99, 28.01], [-17.26, 6.6, 27.99], [-18.59, 3.83, 27.98], [-21.29, 3.82, 28.03], [-17.27, 1.9, 26.68], [-19.95, 5.71, 26.61], [-17.27, 4.9, 25.15], [-20.04, 2.79, 25.3], [-21.33, 0.05, 25.16], [-18.62, 0.1, 25.22], [-20.06, 5.42, 23.89], [-17.27, 2.27, 24.01], [-1.08, 4.9, 36.11], [-3.78, 2.72, 36.11], [-5.13, 0.08, 35.74], [-2.43, 0.07, 35.74], [-3.79, 5.39, 35.13], [-1.09, 2.24, 35.13], [-3.77, 1.01, 33.33], [-1.08, 6.61, 33.33], [-2.42, 3.83, 33.42], [-5.12, 3.8, 33.42], [-1.09, 1.94, 32.11], [-3.78, 5.69, 32.11], [-1.09, 4.75, 30.74], [-3.78, 2.87, 30.74], [-5.13, 0.07, 30.74], [-2.43, 0.07, 30.74], [-3.79, 5.68, 29.37], [-1.08, 1.94, 29.37], [-3.83, 0.98, 28.04], [-1.07, 6.61, 28.03], [-2.39, 3.8, 28.01], [-5.08, 3.75, 28.05], [-0.97, 1.88, 26.76], [-3.75, 5.6, 26.59], [-1.09, 4.9, 25.23], [-3.97, 3.0, 25.29], [-5.14, 0.07, 25.4], [-2.45, 0.14, 25.46], [-3.62, 5.66, 23.79], [-1.22, 2.24, 24.14], [-6.48, 4.9, 36.11], [-9.18, 2.72, 36.11], [-10.52, 0.08, 35.74], [-7.83, 0.07, 35.74], [-9.18, 5.39, 35.13], [-6.49, 2.24, 35.13], [-9.17, 1.01, 33.33], [-6.47, 6.61, 33.33], [-7.81, 3.83, 33.42], [-10.51, 3.8, 33.42], [-6.48, 1.94, 32.11], [-9.18, 5.69, 32.11], [-6.48, 4.75, 30.74], [-9.18, 2.87, 30.74], [-10.53, 0.07, 30.74], [-7.83, 0.07, 30.74], [-9.18, 5.68, 29.37], [-6.48, 1.94, 29.37], [-9.11, 0.98, 28.04], [-6.47, 6.33, 27.72], [-7.83, 3.77, 28.06], [-10.52, 3.76, 28.01], [-6.48, 1.92, 26.72], [-9.2, 5.6, 26.6], [-6.48, 5.35, 23.92], [-8.98, 3.0, 25.29], [-10.51, 0.14, 25.47], [-7.82, 0.07, 25.4], [-9.34, 5.67, 23.79], [-6.48, 2.3, 23.97], [-11.87, 4.9, 36.11], [-14.57, 2.72, 36.11], [-15.92, 0.08, 35.74], [-13.22, 0.07, 35.74], [-14.58, 5.39, 35.13], [-11.88, 2.24, 35.13], [-14.56, 1.01, 33.33], [-11.86, 6.61, 33.33], [-13.21, 3.83, 33.42], [-15.91, 3.8, 33.42], [-11.88, 1.94, 32.11], [-14.57, 5.69, 32.11], [-11.88, 4.75, 30.74], [-14.57, 2.87, 30.74], [-15.92, 0.07, 30.74], [-13.22, 0.07, 30.74], [-14.58, 5.68, 29.37], [-11.87, 1.94, 29.37], [-14.57, 0.99, 28.01], [-11.86, 6.61, 28.03], [-13.2, 3.86, 28.03], [-15.89, 3.79, 27.98], [-11.99, 1.88, 26.76], [-14.59, 5.71, 26.61], [-11.86, 4.9, 25.23], [-14.5, 2.79, 25.3], [-15.92, 0.1, 25.22], [-13.21, 0.05, 25.15], [-14.47, 5.41, 23.89], [-11.73, 2.24, 24.15]], "largest_force_eV_per_A": 0.047}, "notes_on_the_results": {"warnings": ["Sb₂Te has few states at its Fermi level, which its faces, strain or doping can therefore move, and it's calculated without spin–orbit coupling. On this k-mesh its slab shows a gap of 0.27 eV, within which that level is unsure, and the standard errors allow half of it.", "The joined cell has rearranged, moving an atom of Y in YPt₂ by 1.5 Å, and another search could end elsewhere."]}, "run_times": ["structure search with the learned potential PET-MAD and D3 (210 atoms): 634 s on 16 vCPUs (AMD EPYC).", "r²SCAN+rVV10 relaxation of a slab in our DFT code, 7 runs (90 to 210 atoms): 125 to 3,261 s each on 16 vCPUs (Intel Xeon).", "r²SCAN+rVV10 single point of a slab in our DFT code, 3 runs (210 atoms): 674 to 945 s each on 60 vCPUs (AMD EPYC, Intel Xeon).", "r²SCAN+rVV10 single point of a slab in our DFT code, 4 runs (90 to 120 atoms): 141 to 711 s each on 16 vCPUs (Intel Xeon)."]}